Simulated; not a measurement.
{"material": "amorphous Ca₃₁Al₂₈Si₂₂Ge₁₉ oxide", "family": "silicate glasses and oxynitrides", "design": {"base": "Si", "second": "Ca", "second_percent": 31, "third": "Ge", "third_percent": 19, "fourth": "Al", "fourth_percent": 28, "nitrogen": 0}, "nominal_atomic_percent": {"Al": 10.98, "Ca": 12.16, "Ge": 7.45, "O": 60.78, "Si": 8.63}, "method": "One cell of this glass, which learned potentials quenched from the melt and DFT then relaxed. One cell's values scatter about the glass's. Springs kept the hot anions from pairing. So fast a quench leaves more disorder than a real glass has, and the composition may really crystallise or unmix. VASP then calculated the cells in r²SCAN+rVV10 at one k-point, without spin. A cell counts as relaxed if no force is over 0.15 eV/Å. A learned potential proposes how the ions follow a strain or a field, and directions in which it slides are pinned. That can leave one cell's modulus a fifth too high. The moduli are Voigt's averages, an upper bound. Neighbours are counted within 1.32 times the cation's usual distance to its three nearest anions, and their means are over the cations. The mean bond length averages each kind of bond's median. The formation energy is from the elements' crystals and molecules, whose runs had their own cutoff and k-meshes, with no correction. The electrons' responses are plain r²SCAN's. The spectrum is of independent electrons on a finer mesh, with the empty bands raised by HSE06's shift. Tauc's line is fitted where α is 30,000 to 200,000 per cm, and no gap is given where it ends well below the cells' lowest transitions. The index is at 633 nm, from ε∞ in a finite field, with that spectrum's dispersion.", "check_against_measurements": {"summary": "Against measurements on dense films and bulk glasses of oxides and oxynitrides, this method's mean error, and its root-mean-square error in a change, were: density 1% low and 5% (45 cases); Young's modulus 18% low and 21% (29 cases); index 1% high and 3% (34 cases); dielectric constant κ 3% low and 37% (76 cases); Tauc gap 13% low and 23% (31 cases, and 1 with no value). Over amorphous materials of all sorts, they were 1% high and 2% for 50 bond lengths, and 1% high and 13% for 53 coordination numbers. No formation energy or thermal conductivity was compared.", "properties": {"density": {"bar": "met", "least_change_taken_as_resolved": "12%"}, "Young's modulus": {"bar": "missed, with an error in a change of 21% (23% among films), against a bar of 11% and 64% for predicting no change", "least_change_taken_as_resolved": "26%"}, "refractive index": {"bar": "missed, with an error in a change of 4.1% among films, against a bar of 3.5% and 19% for predicting no change", "least_change_taken_as_resolved": "7%"}, "dielectric constant κ": {"bar": "missed, with an error in a change of 37% (45% among films), against a bar of 15% and 90% for predicting no change", "least_change_taken_as_resolved": "45%"}, "Tauc gap": {"bar": "missed, with an error in a change of 23%, against a bar of 9% and 39% for predicting no change", "least_change_taken_as_resolved": "26%"}, "mean bond length": {"bar": "missed, with an error in a change of 2.7% among films, against a bar of 2% and 22% for predicting no change", "least_change_taken_as_resolved": "4%"}, "mean coordination number": {"bar": "missed, with an error in a change of 13% (15% among films), against a bar of 10% and 69% for predicting no change", "least_change_taken_as_resolved": "17%"}}}, "atoms_in_the_cell": {"Al": 12, "Ca": 12, "Ge": 8, "O": 62, "Si": 8}, "density_g_per_cm3": 3.255, "youngs_modulus_gpa": 73.23, "mean_coordination": 4.875, "mean_bond_length_angstrom": 2.002, "formation_energy_ev_per_atom": -2.908, "static_dielectric_constant": 9.145, "refractive_index": 1.678, "tauc_gap_ev": 5.123, "bulk_modulus_gpa": 54.071, "shear_modulus_gpa": 28.734, "electronic_dielectric_constant": 2.767, "hse06_gap_between_levels_at_gamma_ev": 4.722, "failures": [], "structure_from_the_learned_potential": {"cubic_cell_side_angstrom": 11.011, "positions_angstrom": {"Al": [[8.139, 2.774, 6.052], [7.504, 3.238, 0.942], [2.821, 7.517, 0.318], [4.938, 1.938, 0.541], [8.815, 6.908, 8.652], [10.787, 2.981, 4.721], [6.4, 10.768, 9.343], [4.867, 8.599, 2.971], [7.552, 2.912, 8.927], [3.928, 4.204, 4.192], [3.751, 5.787, 6.812], [9.054, 5.746, 5.241]], "Ca": [[0.827, 4.917, 10.573], [7.437, 10.466, 5.689], [1.881, 1.617, 2.991], [3.224, 9.609, 5.808], [7.191, 0.199, 2.36], [9.884, 1.392, 0.138], [8.705, 7.702, 3.142], [5.291, 5.695, 1.571], [5.049, 7.365, 9.067], [10.393, 8.653, 0.289], [2.178, 2.784, 6.925], [10.876, 0.154, 5.55]], "Ge": [[5.438, 1.27, 7.302], [5.952, 6.764, 4.563], [4.348, 3.734, 9.19], [1.793, 7.788, 8.166], [2.251, 6.457, 2.827], [6.888, 5.453, 7.145], [1.221, 10.98, 8.752], [10.166, 4.363, 7.496]], "O": [[6.281, 7.463, 2.865], [1.197, 2.127, 5.089], [7.674, 4.492, 5.835], [10.413, 4.411, 5.737], [7.587, 6.949, 5.208], [3.517, 7.638, 2.329], [4.129, 2.467, 3.941], [9.246, 10.392, 7.128], [4.251, 2.478, 7.948], [9.28, 5.763, 9.883], [5.815, 9.191, 10.111], [6.777, 1.754, 6.254], [7.387, 5.013, 0.795], [1.473, 6.668, 1.245], [3.328, 7.452, 7.327], [5.361, 5.219, 3.905], [10.68, 10.587, 9.55], [2.992, 4.87, 2.818], [9.344, 2.034, 5.088], [1.574, 7.293, 9.823], [2.04, 9.545, 8.148], [0.754, 2.586, 0.361], [1.011, 9.171, 5.437], [6.487, 4.202, 8.329], [8.908, 3.057, 7.718], [4.153, 0.865, 6.058], [3.304, 9.21, 0.04], [2.156, 0.726, 10.005], [8.82, 2.902, 2.056], [3.35, 10.917, 3.837], [8.688, 7.343, 0.873], [8.279, 2.783, 10.461], [5.256, 3.436, 10.638], [10.025, 5.019, 1.123], [3.956, 5.238, 8.455], [4.86, 8.247, 4.746], [8.137, 10.629, 9.588], [9.255, 10.673, 1.324], [1.662, 6.818, 4.421], [8.977, 5.223, 3.504], [7.11, 6.841, 8.256], [2.684, 3.391, 9.877], [10.621, 8.807, 2.462], [5.433, 6.113, 6.359], [0.954, 0.97, 7.428], [6.295, 2.148, 1.576], [10.118, 7.176, 4.968], [8.732, 10.092, 3.817], [9.213, 5.867, 7.28], [0.04, 0.375, 3.204], [6.494, 1.533, 8.837], [0.556, 4.172, 8.399], [4.188, 6.547, 10.906], [3.253, 1.922, 1.012], [5.742, 10.527, 7.663], [5.125, 0.37, 10.717], [9.509, 8.437, 8.979], [0.077, 3.626, 3.132], [5.936, 0.297, 4.159], [3.186, 4.575, 5.743], [5.32, 9.774, 1.739], [0.713, 7.082, 6.987]], "Si": [[4.78, 9.817, 0.203], [2.176, 2.141, 10.813], [4.472, 0.924, 4.41], [8.757, 5.831, 0.415], [9.313, 10.036, 8.674], [10.007, 10.272, 2.743], [9.721, 4.178, 2.512], [0.579, 7.634, 5.386]]}}, "structure_relaxed_by_dft": {"cubic_cell_side_angstrom": 10.991, "positions_angstrom": {"Al": [[8.119, 2.755, 6.018], [7.492, 3.228, 0.93], [2.808, 7.511, 0.334], [4.937, 1.939, 0.548], [8.798, 6.912, 8.623], [10.792, 2.988, 4.703], [6.378, 10.744, 9.333], [4.847, 8.596, 2.973], [7.544, 2.905, 8.902], [3.921, 4.178, 4.177], [3.738, 5.782, 6.79], [9.038, 5.724, 5.223]], "Ca": [[0.844, 4.914, 10.55], [7.385, 10.356, 5.708], [1.891, 1.595, 2.98], [3.214, 9.589, 5.814], [7.184, 0.186, 2.37], [9.869, 1.398, 0.188], [8.685, 7.681, 3.129], [5.279, 5.682, 1.562], [5.033, 7.356, 9.048], [10.409, 8.628, 0.289], [2.181, 2.779, 6.914], [10.841, 0.161, 5.54]], "Ge": [[5.427, 1.26, 7.287], [5.931, 6.753, 4.558], [4.363, 3.746, 9.176], [1.773, 7.781, 8.157], [2.232, 6.436, 2.831], [6.897, 5.466, 7.117], [1.218, 10.981, 8.741], [10.149, 4.354, 7.479]], "O": [[6.265, 7.459, 2.859], [1.219, 2.126, 5.069], [7.66, 4.473, 5.803], [10.409, 4.413, 5.718], [7.573, 6.934, 5.211], [3.499, 7.622, 2.33], [4.151, 2.446, 3.918], [9.218, 10.391, 7.123], [4.247, 2.476, 7.942], [9.25, 5.749, 9.843], [5.787, 9.171, 10.102], [6.762, 1.733, 6.224], [7.378, 5.003, 0.795], [1.455, 6.655, 1.246], [3.304, 7.447, 7.301], [5.345, 5.204, 3.888], [10.655, 10.592, 9.548], [2.976, 4.846, 2.811], [9.346, 2.047, 5.057], [1.56, 7.285, 9.819], [2.039, 9.538, 8.152], [0.754, 2.592, 0.364], [0.999, 9.157, 5.447], [6.491, 4.214, 8.319], [8.89, 3.044, 7.688], [4.135, 0.858, 6.047], [3.266, 9.208, 0.052], [2.17, 0.738, 9.988], [8.822, 2.895, 2.035], [3.333, 10.879, 3.826], [8.679, 7.342, 0.858], [8.275, 2.773, 10.435], [5.267, 3.44, 10.635], [10.014, 5.016, 1.103], [3.951, 5.246, 8.435], [4.848, 8.25, 4.746], [8.11, 10.586, 9.591], [9.227, 10.633, 1.335], [1.673, 6.805, 4.439], [8.963, 5.22, 3.482], [7.095, 6.883, 8.216], [2.696, 3.406, 9.873], [10.616, 8.777, 2.466], [5.419, 6.109, 6.34], [0.935, 0.985, 7.412], [6.299, 2.13, 1.581], [10.093, 7.158, 4.95], [8.734, 10.062, 3.84], [9.173, 5.851, 7.255], [0.046, 0.379, 3.186], [6.49, 1.524, 8.815], [0.566, 4.16, 8.381], [4.174, 6.543, 10.89], [3.255, 1.926, 1.021], [5.72, 10.487, 7.654], [5.104, 0.379, 10.689], [9.527, 8.424, 8.952], [0.097, 3.637, 3.117], [5.921, 0.242, 4.162], [3.187, 4.554, 5.729], [5.293, 9.771, 1.74], [0.685, 7.062, 6.989]], "Si": [[4.75, 9.808, 0.205], [2.182, 2.153, 10.8], [4.462, 0.901, 4.401], [8.743, 5.826, 0.401], [9.297, 10.026, 8.671], [9.995, 10.242, 2.749], [9.715, 4.175, 2.494], [0.569, 7.618, 5.386]]}}, "run_times": ["melt and quench on the learned potential PET-MAD-S 1.6 (with VASP's single points, to correct its pressure), 6 runs (97 to 102 atoms): 6,548 to 8,408 s each on 4 vCPUs (AMD EPYC).", "r²SCAN+rVV10 relaxation in VASP, 6 runs (97 to 102 atoms): 420 to 1,210 s each on 16 vCPUs (AMD EPYC, Intel Xeon).", "r²SCAN response to a field in VASP, 4 runs (97 to 102 atoms): 1,508 to 2,286 s each on 16 vCPUs (AMD EPYC).", "r²SCAN+rVV10 force constants in VASP, 4 runs (97 to 102 atoms): 1,281 to 1,905 s each on 16 vCPUs (AMD EPYC).", "r²SCAN+rVV10 elastic constants in VASP, 6 runs (97 to 102 atoms): 1,505 to 2,131 s each on 16 vCPUs (AMD EPYC, Intel Xeon).", "HSE06 levels in VASP, 4 runs (97 to 102 atoms): 187 to 340 s each on 16 vCPUs (AMD EPYC).", "r²SCAN optical spectrum in VASP, 4 runs (97 to 102 atoms): 648 to 772 s each on 16 vCPUs (AMD EPYC, Intel Xeon)."]}